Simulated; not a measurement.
{"formula": "RuPdPt14", "space_group": "P4/mmm", "property": "electric field gradients and quadrupole couplings", "method": {"name": "r²SCAN", "program": "dft", "known_error": "In our tests on 74 crystals, none a known magnet or with a U, 83 quadrupole couplings lay typically 10% from the measured ones, but small ones can be far off, and in four salts with nearly degenerate d orbitals Fe's Mössbauer splittings were mostly 1.6 to 3 times too large."}, "notes": ["Spin–orbit coupling is left out, which can move the gradients at and beside Pt. In our tests it moved some heavy elements' by next to nothing, and Bi's in Bi₂Se₃ by over half.", "The gradients are those of the magnetic state, whose order, uneven filling of the orbitals or slight distortion can give a site a gradient or an asymmetry that the structure's symmetry forbids.", "The remaining notes are on the crystal's structure and ground state.", "The magnetic orders were compared without spin–orbit coupling, which is strong on Ru, and can change which is lowest.", "r²SCAN can give a metal moments that are too large, or that the real one lacks, and can choose the wrong order."], "caution": "Some of these results are doubtful; see the notes after them.", "values": {"sites": null}, "structure": {"cell": {"a": 5.561, "c": 7.857}, "sites": [["Ru", "1a", 0, 0, 0], ["Pd", "1c", 0.5, 0.5, 0], ["Pt", "1b", 0, 0, 0.5], ["Pt", "1d", 0.5, 0.5, 0.5], ["Pt", "2e", 0, 0.5, 0.5], ["Pt", "2f", 0, 0.5, 0], ["Pt", "8r", 0.2482, 0.2482, 0.2464]], "relaxed_in": "r²SCAN", "starting_structure": "a calculated one from the Alexandria database"}, "ground_state": {"method": "r²SCAN", "program": "dft", "energy_above_hull_meV_per_atom": 4, "magnetic_order": "antiferromagnetic"}, "notes_on_the_results": {"notes": ["The gradients are for atoms at rest. Vzz is the tensor's principal value of largest size, in 10²¹ V/m², and η its asymmetry. A site's number counts its element's sites in the structure's order. None is given as a value, since a gradient at Pt didn't settle.", "The gradient at Pt1 didn't settle, since its Vzz of about +0.53 changes by 0.32 on a coarser mesh of k-points.", "The gradient at Pt2 didn't settle, since its Vzz of about −0.54 changes by 0.16 on a coarser mesh of k-points.", "The gradient at Pt3 didn't settle, since its Vzz of about −0.50 changes by 0.33 on a coarser mesh of k-points.", "At Pt4, Vzz = +4.43 at right angles to c (towards a neighbouring Ru) and η = 0.63. A coarser mesh of k-points changes it by 6%.", "At Pt5, Vzz = +2.82 along its bonds to Pt and Ru and η = 0.55.", "By Löwdin's projections, Pt4's d orbitals hold 8.92 electrons, and dxy + dx²−y² − (dxz + dyz)/2 − dz² is +0.06, with z along the axis of Vzz; Pt5's d orbitals hold 8.93 electrons, and dxy + dx²−y² − (dxz + dyz)/2 − dz² is +0.04, with z along the axis of Vzz. These counts move charge from anions to cations, so they compare only between sites with like neighbours, and to about 0.03 electron. A positive imbalance makes Vzz more positive, but uneven p orbitals, which aren't counted, often outweigh it.", "Vzz at other sites: Ru +0.73, Pd +0.62. Vzz at Pd is unsure, since it changes much with the k-points.", "At another element's site that isn't called unsure, a coarser mesh of k-points may change the gradient by up to a quarter, or by 0.04 × 10²¹ V/m² where it is small."]}, "run_times": {"this_property": ["r²SCAN single point with electric field gradients, 2 runs (32 atoms, spin-polarised, 800 eV cutoff): 1.8 min (108 k-points) and 1.9 min (200 k-points) on 16 vCPUs (AMD EPYC).", "r²SCAN single point (32 atoms, 320 k-points, spin-polarised): 90 s on 16 vCPUs (AMD EPYC).", "Together these used 83 vCPU-minutes."]}}